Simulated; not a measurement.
{"material": "amorphous Al₇₆B₁₅Si₉ oxide", "family": "silicate glasses and oxynitrides", "design": {"base": "Al", "second": "Si", "second_percent": 9, "third": "B", "third_percent": 15, "fourth": null, "fourth_percent": 0, "nitrogen": 0}, "nominal_atomic_percent": {"Al": 29.86, "B": 5.89, "O": 60.71, "Si": 3.54}, "method": "One cell of this glass, which learned potentials quenched from the melt and DFT then relaxed. One cell's values scatter about the glass's. Springs kept the hot anions from pairing. So fast a quench leaves more disorder than a real glass has, and the composition may really crystallise or unmix. VASP then calculated the cells in r²SCAN+rVV10 at one k-point, without spin. A cell counts as relaxed if no force is over 0.15 eV/Å. A learned potential proposes how the ions follow a strain or a field, and directions in which it slides are pinned. That can leave one cell's modulus a fifth too high. The moduli are Voigt's averages, an upper bound. Neighbours are counted within 1.32 times the cation's usual distance to its three nearest anions, and their means are over the cations. The mean bond length averages each kind of bond's median. The formation energy is from the elements' crystals and molecules, whose runs had their own cutoff and k-meshes, with no correction. The electrons' responses are plain r²SCAN's. The spectrum is of independent electrons on a finer mesh, with the empty bands raised by HSE06's shift. Tauc's line is fitted where α is 30,000 to 200,000 per cm, and no gap is given where it ends well below the cells' lowest transitions. The index is at 633 nm, from ε∞ in a finite field, with that spectrum's dispersion.", "check_against_measurements": {"summary": "Against measurements on dense films and bulk glasses of oxides and oxynitrides, this method's mean error, and its root-mean-square error in a change, were: density 1% low and 5% (45 cases); Young's modulus 18% low and 21% (29 cases); index 1% high and 3% (34 cases); dielectric constant κ 3% low and 37% (76 cases); Tauc gap 13% low and 23% (31 cases, and 1 with no value). Over amorphous materials of all sorts, they were 1% high and 2% for 50 bond lengths, and 1% high and 13% for 53 coordination numbers. No formation energy or thermal conductivity was compared.", "properties": {"density": {"bar": "met", "least_change_taken_as_resolved": "12%"}, "Young's modulus": {"bar": "missed, with an error in a change of 21% (23% among films), against a bar of 11% and 64% for predicting no change", "least_change_taken_as_resolved": "26%"}, "refractive index": {"bar": "missed, with an error in a change of 4.1% among films, against a bar of 3.5% and 19% for predicting no change", "least_change_taken_as_resolved": "7%"}, "dielectric constant κ": {"bar": "missed, with an error in a change of 37% (45% among films), against a bar of 15% and 90% for predicting no change", "least_change_taken_as_resolved": "45%"}, "Tauc gap": {"bar": "missed, with an error in a change of 23%, against a bar of 9% and 39% for predicting no change", "least_change_taken_as_resolved": "26%"}, "mean bond length": {"bar": "missed, with an error in a change of 2.7% among films, against a bar of 2% and 22% for predicting no change", "least_change_taken_as_resolved": "4%"}, "mean coordination number": {"bar": "missed, with an error in a change of 13% (15% among films), against a bar of 10% and 69% for predicting no change", "least_change_taken_as_resolved": "17%"}}}, "atoms_in_the_cell": {"Al": 30, "B": 6, "O": 62, "Si": 4}, "density_g_per_cm3": 2.877, "youngs_modulus_gpa": 125.653, "mean_coordination": 4.25, "mean_bond_length_angstrom": 1.744, "formation_energy_ev_per_atom": -3.073, "static_dielectric_constant": 7.178, "refractive_index": 1.624, "tauc_gap_ev": 5.951, "bulk_modulus_gpa": 92.513, "shear_modulus_gpa": 49.328, "electronic_dielectric_constant": 2.602, "hse06_gap_between_levels_at_gamma_ev": 5.758, "failures": [], "structure_from_the_learned_potential": {"cubic_cell_side_angstrom": 10.468, "positions_angstrom": {"Al": [[0.666, 1.583, 2.426], [4.749, 9.369, 7.17], [8.314, 6.414, 8.475], [6.903, 8.834, 1.275], [10.27, 8.945, 7.554], [4.497, 2.036, 8.106], [6.28, 8.889, 4.571], [2.455, 7.135, 7.905], [0.124, 5.932, 6.295], [0.986, 2.888, 9.826], [4.501, 9.961, 10.139], [5.988, 2.782, 2.688], [3.704, 7.302, 5.169], [10.141, 3.465, 4.481], [9.971, 9.053, 2.103], [2.711, 10.236, 3.843], [1.633, 10.356, 0.665], [5.296, 7.043, 9.378], [3.06, 4.513, 6.746], [3.853, 4.705, 9.581], [8.235, 3.237, 9.015], [7.294, 5.019, 4.092], [1.496, 5.094, 0.84], [4.947, 1.294, 5.364], [5.898, 5.82, 1.463], [5.788, 6.087, 6.449], [0.697, 6.161, 3.281], [9.166, 5.384, 0.457], [8.596, 1.492, 3.145], [7.088, 2.962, 5.771]], "B": [[8.377, 10.383, 5.433], [7.849, 9.256, 7.45], [0.482, 7.18, 9.762], [2.495, 2.379, 4.711], [9.635, 2.891, 7.245], [8.449, 6.671, 2.364]], "O": [[9.149, 5.753, 7.138], [8.208, 2.908, 7.225], [9.621, 6.793, 9.845], [4.725, 8.747, 8.892], [8.795, 10.123, 6.777], [0.083, 7.852, 6.116], [1.999, 0.295, 2.369], [9.787, 0.249, 2.667], [1.987, 7.013, 4.703], [8.373, 1.166, 4.928], [6.294, 10.278, 0.471], [3.686, 6.346, 8.854], [2.671, 10.272, 9.699], [9.825, 2.729, 2.846], [6.11, 7.575, 0.389], [7.258, 1.676, 2.063], [8.291, 3.616, 4.504], [1.37, 2.446, 3.978], [0.907, 7.845, 8.573], [9.792, 6.132, 2.09], [3.379, 1.282, 4.495], [3.653, 0.479, 7.404], [6.448, 6.544, 8.044], [7.933, 6.568, 3.664], [5.149, 10.026, 5.401], [5.572, 7.456, 5.292], [8.429, 8.231, 1.88], [1.883, 5.253, 2.471], [5.06, 2.279, 1.313], [1.455, 6.625, 0.014], [0.9, 10.287, 7.689], [4.611, 6.702, 2.367], [2.907, 3.206, 5.663], [3.595, 8.681, 3.721], [6.561, 9.379, 7.318], [4.983, 1.198, 9.575], [1.491, 9.782, 4.977], [5.252, 5.252, 10.407], [0.026, 4.199, 0.319], [8.127, 4.885, 9.502], [2.445, 4.011, 10.294], [5.944, 2.302, 4.366], [3.348, 8.211, 6.731], [6.54, 4.742, 5.698], [0.104, 5.207, 4.674], [3.859, 9.155, 1.145], [5.686, 2.068, 6.778], [8.613, 8.337, 8.147], [7.701, 5.918, 1.372], [6.155, 4.521, 2.784], [7.93, 9.328, 4.73], [10.422, 3.003, 6.198], [5.931, 8.924, 2.804], [2.078, 2.076, 8.578], [9.987, 2.843, 8.614], [4.074, 5.757, 6.073], [0.914, 1.587, 0.608], [0.236, 8.032, 3.403], [1.691, 5.625, 7.166], [0.432, 9.132, 0.659], [7.305, 2.205, 9.968], [4.061, 3.779, 8.082]], "Si": [[0.973, 8.301, 4.825], [6.208, 1.495, 0.428], [2.191, 0.512, 8.272], [4.432, 8.278, 2.355]]}}, "structure_relaxed_by_dft": {"cubic_cell_side_angstrom": 10.453, "positions_angstrom": {"Al": [[0.662, 1.588, 2.413], [4.741, 9.352, 7.156], [8.299, 6.408, 8.47], [6.897, 8.821, 1.273], [10.26, 8.93, 7.552], [4.522, 2.028, 8.081], [6.283, 8.861, 4.558], [2.453, 7.128, 7.899], [0.119, 5.913, 6.294], [0.982, 2.887, 9.807], [4.494, 9.945, 10.118], [5.95, 2.786, 2.675], [3.699, 7.282, 5.154], [10.132, 3.467, 4.462], [9.956, 9.05, 2.106], [2.703, 10.224, 3.838], [1.632, 10.344, 0.656], [5.285, 7.024, 9.367], [3.055, 4.5, 6.743], [3.853, 4.685, 9.569], [8.226, 3.238, 8.998], [7.28, 5.01, 4.089], [1.495, 5.079, 0.851], [4.947, 1.282, 5.348], [5.885, 5.811, 1.467], [5.781, 6.066, 6.439], [0.715, 6.158, 3.288], [9.15, 5.375, 0.464], [8.573, 1.511, 3.141], [7.09, 2.943, 5.754]], "B": [[8.369, 10.372, 5.429], [7.836, 9.25, 7.454], [0.487, 7.176, 9.765], [2.492, 2.375, 4.7], [9.629, 2.886, 7.228], [8.441, 6.668, 2.372]], "O": [[9.132, 5.734, 7.136], [8.199, 2.902, 7.21], [9.608, 6.784, 9.84], [4.709, 8.722, 8.875], [8.797, 10.103, 6.772], [0.088, 7.833, 6.118], [1.985, 0.289, 2.363], [9.761, 0.26, 2.668], [1.982, 7.003, 4.68], [8.345, 1.174, 4.925], [6.284, 10.259, 0.474], [3.682, 6.322, 8.835], [2.674, 10.278, 9.682], [9.809, 2.738, 2.824], [6.093, 7.565, 0.393], [7.233, 1.681, 2.052], [8.28, 3.605, 4.476], [1.363, 2.443, 3.964], [0.916, 7.838, 8.57], [9.787, 6.124, 2.097], [3.382, 1.281, 4.476], [3.656, 0.485, 7.388], [6.438, 6.536, 8.03], [7.91, 6.567, 3.672], [5.154, 10.002, 5.388], [5.567, 7.437, 5.286], [8.42, 8.219, 1.878], [1.889, 5.231, 2.483], [5.032, 2.274, 1.298], [1.46, 6.616, 0.035], [0.897, 10.277, 7.68], [4.599, 6.689, 2.374], [2.895, 3.197, 5.661], [3.585, 8.67, 3.721], [6.549, 9.396, 7.328], [4.989, 1.189, 9.553], [1.481, 9.78, 4.973], [5.246, 5.243, 10.396], [0.025, 4.196, 0.316], [8.107, 4.883, 9.492], [2.441, 4.0, 10.283], [5.934, 2.296, 4.348], [3.342, 8.191, 6.712], [6.535, 4.722, 5.694], [0.096, 5.208, 4.669], [3.847, 9.151, 1.142], [5.699, 2.054, 6.757], [8.599, 8.319, 8.146], [7.688, 5.905, 1.38], [6.134, 4.519, 2.785], [7.926, 9.313, 4.728], [10.411, 2.997, 6.176], [5.923, 8.905, 2.797], [2.06, 2.094, 8.548], [9.976, 2.839, 8.603], [4.068, 5.735, 6.053], [0.91, 1.584, 0.597], [0.233, 8.031, 3.401], [1.687, 5.617, 7.156], [0.432, 9.114, 0.657], [7.305, 2.202, 9.955], [4.069, 3.764, 8.07]], "Si": [[0.969, 8.296, 4.826], [6.2, 1.491, 0.425], [2.189, 0.531, 8.252], [4.419, 8.267, 2.351]]}}, "run_times": ["melt and quench on the learned potential PET-MAD-S 1.6 (with VASP's single points, to correct its pressure), 6 runs (99 to 102 atoms): 4,370 to 7,529 s each on 4 vCPUs (AMD EPYC).", "r²SCAN+rVV10 relaxation in VASP, 6 runs (99 to 102 atoms): 259 to 425 s each on 16 vCPUs (AMD EPYC, Intel Xeon).", "r²SCAN response to a field in VASP, 4 runs (99 to 102 atoms): 606 to 972 s each on 16 vCPUs (AMD EPYC, Intel Xeon).", "r²SCAN+rVV10 force constants in VASP, 4 runs (99 to 102 atoms): 427 to 769 s each on 16 vCPUs (AMD EPYC).", "r²SCAN+rVV10 elastic constants in VASP, 6 runs (99 to 102 atoms): 474 to 1,061 s each on 16 vCPUs (AMD EPYC, Intel Xeon).", "HSE06 levels in VASP, 4 runs (99 to 102 atoms): 95 to 175 s each on 16 vCPUs (AMD EPYC).", "r²SCAN optical spectrum in VASP, 4 runs (99 to 102 atoms): 353 to 660 s each on 16 vCPUs (AMD EPYC)."]}